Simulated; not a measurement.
{"formula": "Ca5PdAu2", "space_group": "Pbam", "property": "relaxed structure and formation energy", "method": {"name": "r²SCAN", "program": "dft", "known_error": "On alloys and other crystals with few anions or none in our tests, it missed measured formation enthalpies by 0.05 eV per atom and volumes by 1.5% on average. Its competing phases and elements may have used any of our builds. Put on one zero, their energies agreed within 0.13 meV per atom in nine of ten, but about one magnetic run in fifty ended in another state."}, "notes": ["A learned potential took the relaxation's first steps, and DFT finished it. No distortion of lower symmetry was looked for, except any that an order of spins or orbitals brings, so the crystal may be unstable against one.", "The values with spin–orbit coupling rest on a further run, with no atom moved. All the others leave it out.", "The hull is built from a list of measured and predicted phases of these elements, in the same method. Most of those were relaxed by a learned potential and then loosely by DFT, which in a few left the potential's cell as it was.", "In our tests the cohesive energies of 22 transition metals missed by 0.4 eV per atom on average, and a compound carries its elements' errors in proportion.", "The states at the Fermi level are averaged over about 0.1 eV.", "A label such as Ca1 counts that element's sites, in the structure's order.", "The formation energy is relative to fcc Ca, fcc Pd (ferromagnetic in r²SCAN, unlike the real metal; the moments lower that metal by about 10 meV per Pd atom) and fcc Au.", "Our list of phases has no other structure of this formula, so none was compared."], "values": {"formation_energy_eV_per_atom": -0.647, "energy_above_hull_meV_per_atom": 26, "cohesive_energy_eV_per_atom": 3.32, "band_gap_eV": 0.0, "states_at_fermi_level_per_eV_per_atom": 0.51, "unenhanced_sommerfeld_coefficient_mJ_per_K2_per_mol_of_atoms": 1.21, "density_g_per_cm3": 5.26, "volume_Å3_per_atom": 27.68, "magnetic_order": "none", "formation_energy_with_spin_orbit_eV_per_atom": -0.652, "band_gap_with_spin_orbit_eV": 0.0, "states_at_fermi_level_with_spin_orbit_per_eV_per_atom": 0.54, "dimensions_of_bonding": 3, "is_polar": false, "nearest_neighbours_Å": {"Ca–Pd": 2.86, "Ca–Au": 3.06}, "neighbours": {"Ca1": "4 Au at 3.13 Å and 6 Ca (4 at 3.59 and 2 at 3.66 Å)", "Ca2": "1 Pd at 2.87 Å, 4 Au (2 at 3.20 and 2 at 3.21 Å) and 5 Ca (3 at 3.66 and 2 at 3.74 Å)", "Ca3": "2 Pd at 2.86 Å, 2 Au at 3.06 and 3.18 Å and 7 Ca (3 at 3.59, 2 at 3.66 and 2 at 3.74 Å)", "Pd": "6 Ca (4 at 2.86 and 2 at 2.87 Å) [octahedron, angles 78 to 102°]", "Au": "8 Ca at 3.06 to 3.21 Å"}, "lowest_mixture_of_other_formulas": [{"formula": "Ca5Au3", "space_group": "I4/mcm", "share_of_atoms": 0.5, "formation_energy_eV_per_atom": -0.71, "structure_is_from": "the Materials Project"}, {"formula": "Ca5Pd2Au", "space_group": "I4/mcm", "share_of_atoms": 0.5, "formation_energy_eV_per_atom": -0.635, "structure_is_from": "Alexandria"}], "energy_above_that_mixture_meV_per_atom": 26}, "structure": {"cell": {"a": 7.851, "b": 12.69, "c": 4.445}, "sites": [["Ca", "2a", 0, 0, 0], ["Ca", "4g", 0.1666, 0.2989, 0], ["Ca", "4h", 0.1736, 0.5918, 0.5], ["Pd", "2c", 0, 0.5, 0], ["Au", "4h", 0.0418, 0.8285, 0.5]], "relaxed_in": "r²SCAN", "before_relaxation": {"source": "a calculated one from the Alexandria database", "space_group": "Pbam", "cell": {"a": 7.846, "b": 12.666, "c": 4.523}, "sites": [["Ca", "2a", 0, 0, 0], ["Ca", "4g", 0.1634, 0.2968, 0], ["Ca", "4h", 0.1758, 0.5901, 0.5], ["Pd", "2c", 0, 0.5, 0], ["Au", "4h", 0.0465, 0.8301, 0.5]]}}, "notes_on_the_results": {"notes": ["The relaxed crystal is itself among the listed phases, one from Alexandria.", "No lower state came from starting with parallel spins."]}, "run_times": {"relaxation_and_ground_state": ["The learned potential PET-MAD, first guess at the structure, which DFT may not use (16 atoms): 17 s on 4 vCPUs (Intel Xeon).", "r²SCAN single point, 2 runs (16 atoms): 16 s (72 k-points, light settings) and 36 s (30 k-points, spin-polarised) on 4 vCPUs (Intel Xeon).", "r²SCAN single point, 3 runs (16 atoms): from 14 s to 16 s (both of those: 72 k-points, spin-polarised, light settings) on 16 vCPUs (AMD EPYC), summing to 45 s.", "r²SCAN relaxation, 2 runs (16 atoms, 5 steps): 19 s (96 k-points) and 33 s (210 k-points) on 16 vCPUs (AMD EPYC).", "r²SCAN single point with band energies (16 atoms, 135 k-points, bands at 117 k-points): 39 s on 16 vCPUs (AMD EPYC).", "r²SCAN single point with density of states (16 atoms, 48 k-points, 384-point k-mesh for the density of states): 18 s on 16 vCPUs (Intel Xeon).", "r²SCAN+SOC single point with density of states (16 atoms, 48 k-points, 384-point k-mesh for the density of states): 90 s on 16 vCPUs (AMD EPYC).", "Together these used 70 vCPU-minutes."]}}